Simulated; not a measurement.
{"formula": "YF3", "space_group": "Pnma", "property": "band gap", "method": {"name": "HSE06, without phonons or spin–orbit coupling, but for the values that name the coupling", "program": "dft", "known_error": "In our tests on 19 halides to which it gave over 6 eV, HSE06 was 2 eV narrower than the measured gap on average."}, "values": {"band_gap_eV": 10.26, "gap_type": "direct", "valence_top_at": "Γ", "conduction_bottom_at": "Γ", "least_direct_gap_eV": 10.26, "band_gap_with_spin_orbit_eV": 10.26}, "structure": {"cell": {"a": 6.376, "b": 6.863, "c": 4.377}, "sites": [["Y", "4c", 0.1311, 0.25, 0.062], ["F", "4c", 0.4774, 0.25, 0.9118], ["F", "8d", 0.1653, 0.5632, 0.8796]], "relaxed_in": "r²SCAN", "starting_structure": "a measured one from the Crystallography Open Database"}, "ground_state": {"method": "r²SCAN", "program": "dft", "energy_above_hull_meV_per_atom": 0, "band_gap_eV": 8.67, "magnetic_order": "none"}, "notes_on_the_results": {"notes": ["Spin–orbit coupling doesn't change the gap in r²SCAN on this structure, and so is taken not to change HSE06's."]}, "run_times": {"this_property": ["HSE06 single point with band energies (16 atoms, 45 k-points, bands at 2 k-points): 37 s on 16 vCPUs (Intel Xeon).", "r²SCAN+SOC single point with band energies (16 atoms, 48 k-points, with a search for the band edges): 2.4 min on 16 vCPUs (AMD EPYC).", "Together these used 49 vCPU-minutes.", "Of these, the runs added for a study of the band edges with spin–orbit coupling used 39 vCPU-minutes."]}}